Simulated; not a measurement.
{"formula": "Y2BiSb", "space_group": "R-3m", "property": "surface energy and work function", "of": {"face": "(1 0 -1 4)", "termination": "Y2BiSb, with Y2BiSb at 3.12 Å beneath it as cut"}, "method": {"name": "r²SCAN+rVV10 on a slab", "program": "dft", "known_error": "In our r²SCAN tests, work functions were 0.2 eV too low on average and up to 0.7 (37 faces of 16 crystals), and five elements' mean surface energies within 21% of measurement; compounds' are untested."}, "notes": ["The surface stress is rough: in our test on one face of a metal, it went from 0.8 to 1.9 N/m with the mesh and the thickness.", "The cut breaks 5.1 Y–Bi (3.14 Å) and 5.1 Y–Sb (3.10 Å) bonds per nm², for the two new faces together.", "The slab is bare and stoichiometric. A learned potential (PET-OMat) chose its cut and starting positions, from which r²SCAN+rVV10 relaxed it. A reconstruction may have been missed, and no other thickness was tried.", "The values leave out spin–orbit coupling."], "values": {"surface_energy_J_per_m2": 0.72, "work_function_eV": 4.06, "tensile_surface_stress_averaged_over_directions_N_per_m": 1.1, "outer_atoms_move_out_from_slab_middle_A": {"Y": -0.12, "Sb": 0.09, "Bi": 0.16}}, "structure": {"cell": {"a": 4.409, "c": 21.614}, "sites": [["Y", "6c", 0, 0, 0.2483], ["Bi", "3a", 0, 0, 0], ["Sb", "3b", 0, 0, 0.5]], "relaxed_in": "r²SCAN+rVV10", "starting_structure": "a calculated one from the Alexandria database", "slab": {"atoms": 20, "thickness_A": 15.6, "surface_cell": {"a": 4.41, "b": 8.82, "gamma": 90.0}}}, "ground_state": {"method": "r²SCAN+rVV10", "program": "dft", "energy_above_hull_meV_per_atom": 1, "magnetic_order": "none"}, "run_times": {"this_property": ["The learned potential PET-OMat, first guess at the structure, which DFT may not use (4 atoms): 14 s on 4 vCPUs (AMD EPYC).", "The learned potential PET-OMat, screening and relaxations of candidate slabs, 3 runs (at most 112 atoms): from 24 s (1 face) to 67 s (13 faces) on 16 vCPUs (Intel Xeon), summing to 2.0 min.", "r²SCAN+rVV10 relaxation in a fixed cell, 4 runs (cell with vacuum, 5 steps): from 35 s (16 atoms, 45 k-points) to 1.9 min (32 atoms, 25 k-points) on 16 vCPUs (Intel Xeon), summing to 4.6 min.", "r²SCAN+rVV10 single point, 6 runs: from 25 s (16 atoms, 104 k-points, cell with vacuum) to 2.8 min (32 atoms, 56 k-points, cell with vacuum) on 16 vCPUs (Intel Xeon), summing to 8.2 min.", "r²SCAN+rVV10 single point (4 atoms, 1,911 k-points): 77 s on 4 vCPUs (Intel Xeon).", "Together these used 4.1 vCPU-hours.", "These runs were for 4 cuts of its faces together."]}}